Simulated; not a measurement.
{"material": "amorphous SiO₂/largely crystalline HfO₂ with an oxide layer of 75% B and 25% Zr", "family": "dipole layers between amorphous silica and largely crystalline hafnia", "design": {"dopant": "B", "codopant": "Zr", "share": 25}, "added_cations_1e14_per_cm2": {"B": 5.44, "Zr": 1.81}, "method": "Learned potentials made this structure. NEP89 quenched the two films, and PET-MAD relaxed them, and then, with every mass set to 25 u, melted the middle of the stack at 5000 K, held it at 3200 K for 4.5 ps, cooled it to 1400 K in 9 ps and then to 100 K, and relaxed it. r²SCAN at 500 eV (PAW, Γ point, dipole correction) then relaxed it for up to 12 steps, towards 0.12 eV/Å. Atoms tagged 0 stayed where the potentials put them, and those tagged 2 moved as one body. The undoped stacks' and crystalline oxides' values were calculated beforehand in the DFT code, with the same PAW files. A threshold shift is the vacuum step of a blank, which is the same stack with a layer of HfO₂, less this stack's.", "check_against_measurements": "This method missed its check: for six elements, differences between mean shifts were 0.32 V off, where 0.25 was allowed and predicting no change gives 0.44. That supports a large change's direction, and not its size. The other quantities are unchecked. No measured shift was compared for B. No measured shift was compared for Zr.", "limits": "There is no silicon channel, gate metal or fixed charge, and the layer was put at the interface by hand. The potentials have no explicit long-range electrostatics. PET-MAD's energies favour large dipoles more than r²SCAN's do, so it probably exaggerates differences between layers. The slab's free faces can set its gap. The melt's height is fixed by an assumed volume for each oxide, which the added thickness mostly repeats.", "note": "This is one small glass. Its step scatters from glass to glass by 0.6 to 1.2 V, depending on the layer, so only the mean of many is a prediction. A state's shares are as the DFT code divides it among the atoms, and another division would give other shares.", "zero_of_the_shifts": "The blank only adds HfO₂ to HfO₂, which should shift nothing, yet its vacuum step lies 0.26 ± 0.05 V from that of the stack with no layer, for an unknown cause. So the zero of these shifts is unsure by about that much, and those from the blank were mostly more negative than the measured ones. This layer's mean shift is negative from the blank and positive from the stack with no layer, so the calculation doesn't show which way it moves a threshold.", "threshold_shift_of_all_cells_V": {"mean": -0.006, "standard_error": 0.083, "cells": 126, "mean_from_the_stack_with_no_layer": 0.252}, "r2SCAN": {"vacuum_step_hafnia_less_silica_eV": -1.538, "slab_gap_eV": 4.138, "highest_filled_state_shares": {"Si": 0.0, "O": 0.94, "Hf": 0.04, "B": 0.02, "Zr": 0.0}, "lowest_empty_state_shares": {"Si": 0.0, "O": 0.36, "Hf": 0.26, "B": 0.01, "Zr": 0.37}, "threshold_shift_V": -0.002, "largest_force_left_eV_per_angstrom": 0.178, "dopants": {"B": {"effective_coordination_number": 3.02, "oxygen_bond_angstrom": 1.385, "share_of_its_oxygens_on_Si": 0.0, "share_of_its_oxygens_on_Hf": 0.94}, "Zr": {"effective_coordination_number": 5.69, "oxygen_bond_angstrom": 2.119, "share_of_its_oxygens_on_Si": 0.08, "share_of_its_oxygens_on_Hf": 0.83}}, "Si_O_Si_bridges": 47, "oxygens_on_one_Si": 2, "O_O_bonds": 0}, "structure_from_the_learned_potentials": {"cell_angstrom": [10.5, 10.5, 29.0], "elements": "Si O Si O O O O Si Si Si O Si Si O O O O O Si O O O Si Si O O Si O O Si Si O Si O O O O O Si O O Si O O O O O Si Si O O O O Si Si O O O O O O Si Si O O O O Si O Si O O O Hf Hf O Hf Hf O Hf Hf O O O O O O O O O Hf Hf Hf O O O O O O O Hf Hf Hf Hf O O O O Hf O O O Hf O O Hf O O O O O Hf O O O O O Hf O O O O Hf O Hf Hf Hf Hf O O O O O Hf B O O B O B O O O O Zr O O B O O B O Zr B O", "tags": "111110010000110110011101010101100001001110000101001011000001110010111011222111211211211111222111121211121212111112122212112122121112111112111221111111111111111111111", "positions_angstrom": [[6.34, 6.818, 9.615], [9.894, 9.367, 12.397], [1.74, 4.44, 10.581], [3.456, 1.51, 12.062], [6.565, 8.377, 9.8], [4.228, 0.771, 6.005], [3.615, 0.023, 8.359], [10.071, 6.202, 10.088], [8.544, 1.323, 6.121], [1.654, 8.799, 6.625], [7.317, 7.693, 6.102], [6.32, 3.353, 6.157], [7.759, 4.515, 10.85], [7.238, 3.269, 9.967], [10.498, 6.438, 8.546], [7.944, 3.92, 12.343], [9.144, 4.89, 10.151], [3.289, 8.769, 6.456], [4.272, 9.977, 6.974], [6.797, 5.838, 10.842], [0.762, 0.91, 12.211], [8.767, 7.187, 13.482], [1.027, 1.058, 5.836], [5.87, 3.033, 9.163], [3.034, 5.487, 8.022], [4.952, 2.041, 10.027], [7.544, 6.204, 6.745], [9.296, 7.419, 10.813], [8.376, 9.32, 7.985], [4.962, 1.355, 11.502], [7.642, 2.418, 12.869], [3.107, 3.1, 7.131], [0.102, 6.146, 6.966], [7.594, 2.522, 5.572], [7.888, 10.376, 5.705], [7.226, 0.303, 9.84], [9.104, 5.886, 6.438], [1.35, 9.315, 8.167], [1.964, 1.65, 11.454], [9.717, 0.19, 10.047], [0.887, 5.768, 10.924], [2.081, 4.222, 7.666], [1.308, 1.248, 7.442], [0.946, 4.78, 6.659], [2.177, 1.953, 5.058], [1.538, 3.207, 11.566], [8.712, 1.345, 7.765], [6.611, 9.619, 10.789], [7.343, 9.203, 6.705], [6.665, 4.953, 6.164], [6.09, 2.038, 12.469], [1.139, 9.95, 5.578], [5.255, 10.26, 11.374], [3.999, 5.466, 9.299], [8.544, 0.18, 8.889], [5.803, 9.532, 7.097], [6.145, 2.661, 7.635], [0.892, 7.412, 6.317], [7.179, 6.339, 8.324], [8.619, 1.258, 12.245], [1.41, 3.832, 9.094], [9.852, 0.332, 11.698], [2.012, 0.276, 8.553], [4.918, 3.121, 5.32], [3.274, 4.948, 10.637], [10.025, 1.533, 5.476], [1.919, 0.985, 9.975], [8.836, 8.148, 12.212], [5.192, 4.462, 8.998], [3.613, 2.255, 5.831], [4.723, 6.872, 9.472], [7.454, 9.019, 12.036], [2.057, 9.682, 22.093], [9.063, 8.01, 23.223], [0.324, 5.574, 21.615], [3.044, 0.611, 14.622], [9.098, 2.645, 21.005], [7.984, 0.453, 15.306], [9.072, 4.584, 22.12], [4.258, 1.942, 15.591], [5.676, 7.846, 19.348], [7.314, 6.765, 23.351], [2.524, 5.912, 14.64], [7.305, 1.199, 20.886], [5.561, 1.618, 22.798], [2.052, 10.08, 18.445], [1.928, 7.267, 17.587], [7.191, 5.99, 19.596], [9.013, 7.083, 17.718], [5.627, 1.405, 19.168], [3.804, 0.283, 22.63], [7.305, 0.282, 22.642], [5.56, 8.019, 23.217], [7.364, 8.898, 19.951], [3.908, 3.716, 20.307], [7.67, 1.383, 17.005], [3.457, 8.802, 15.365], [3.816, 9.205, 23.933], [6.181, 9.254, 17.856], [9.064, 1.614, 22.813], [0.224, 0.484, 18.846], [1.609, 7.351, 15.648], [3.691, 0.84, 18.65], [3.824, 5.577, 21.613], [3.682, 6.173, 19.651], [2.063, 1.618, 22.795], [0.394, 8.963, 19.896], [2.052, 7.112, 21.416], [7.405, 3.495, 16.417], [3.737, 1.252, 20.835], [1.462, 9.313, 14.465], [5.944, 0.403, 14.911], [2.064, 2.727, 21.095], [5.574, 4.591, 22.11], [0.201, 6.296, 19.632], [0.303, 0.28, 22.64], [5.554, 7.111, 21.411], [3.813, 6.763, 23.354], [10.274, 8.407, 15.544], [0.309, 9.2, 23.942], [4.346, 0.29, 16.893], [7.414, 0.343, 18.873], [7.303, 9.203, 23.942], [1.554, 4.2, 17.941], [2.073, 4.588, 22.112], [0.314, 6.76, 23.36], [7.333, 3.727, 20.348], [7.329, 5.575, 21.613], [0.315, 3.677, 20.597], [3.176, 3.568, 14.896], [9.16, 9.822, 18.28], [5.562, 9.683, 22.081], [5.469, 9.258, 15.965], [3.833, 2.698, 17.511], [10.287, 5.424, 17.853], [9.176, 8.033, 19.464], [5.585, 2.53, 20.945], [2.06, 8.014, 23.222], [9.012, 1.666, 19.249], [2.015, 2.128, 19.104], [0.399, 1.158, 20.832], [9.066, 7.107, 21.415], [9.057, 9.678, 22.096], [2.182, 8.104, 19.397], [2.729, 9.849, 14.81], [6.216, 4.166, 18.211], [5.615, 7.205, 15.496], [0.156, 9.577, 14.932], [0.066, 5.993, 15.96], [7.341, 4.634, 19.018], [5.756, 3.213, 15.581], [7.582, 8.974, 15.528], [4.034, 8.951, 19.551], [7.91, 5.235, 15.711], [8.582, 7.097, 15.511], [0.492, 2.031, 17.409], [8.57, 4.364, 18.271], [5.051, 6.42, 16.391], [4.158, 5.322, 16.21], [9.953, 0.194, 14.936], [1.358, 2.838, 18.039], [5.215, 6.575, 17.751], [4.139, 4.628, 18.272], [3.239, 4.869, 15.118], [7.97, 2.369, 14.471]]}, "structure_after_r2SCAN": {"cell_angstrom": [10.5, 10.5, 29.0], "elements": "Si O Si O O O O Si Si Si O Si Si O O O O O Si O O O Si Si O O Si O O Si Si O Si O O O O O Si O O Si O O O O O Si Si O O O O Si Si O O O O O O Si Si O O O O Si O Si O O O Hf Hf O Hf Hf O Hf Hf O O O O O O O O O Hf Hf Hf O O O O O O O Hf Hf Hf Hf O O O O Hf O O O Hf O O Hf O O O O O Hf O O O O O Hf O O O O Hf O Hf Hf Hf Hf O O O O O Hf B O O B O B O O O O Zr O O B O O B O Zr B O", "tags": "111110010000110110011101010101100001001110000101001011000001110010111011222111211211211111222111121211121212111112122212112122121112111112111221111111111111111111111", "positions_angstrom": [[6.354, 6.777, 9.632], [9.935, 9.276, 12.132], [1.719, 4.438, 10.593], [3.453, 1.454, 12.101], [6.618, 8.324, 9.844], [4.228, 0.771, 6.005], [3.615, 0.023, 8.359], [10.009, 6.129, 10.056], [8.544, 1.323, 6.121], [1.654, 8.799, 6.625], [7.317, 7.693, 6.102], [6.32, 3.353, 6.157], [7.743, 4.438, 10.835], [7.172, 3.194, 9.988], [10.498, 6.438, 8.546], [7.952, 3.83, 12.33], [9.104, 4.794, 10.073], [3.289, 8.769, 6.456], [4.272, 9.977, 6.974], [6.783, 5.762, 10.844], [0.74, 0.901, 12.207], [8.782, 7.182, 13.45], [1.027, 1.058, 5.836], [5.814, 2.995, 9.16], [3.034, 5.487, 8.022], [4.882, 1.983, 9.988], [7.544, 6.204, 6.745], [9.158, 7.304, 10.76], [8.376, 9.32, 7.985], [4.922, 1.28, 11.451], [7.62, 2.311, 12.789], [3.107, 3.1, 7.131], [0.102, 6.146, 6.966], [7.594, 2.522, 5.572], [7.888, 10.376, 5.705], [7.235, 0.268, 9.857], [9.104, 5.886, 6.438], [1.35, 9.315, 8.167], [1.961, 1.624, 11.471], [9.761, 0.246, 9.972], [0.792, 5.714, 10.948], [2.081, 4.222, 7.666], [1.308, 1.248, 7.442], [0.946, 4.78, 6.659], [2.177, 1.953, 5.058], [1.579, 3.189, 11.568], [8.712, 1.345, 7.765], [6.61, 9.586, 10.797], [7.343, 9.203, 6.705], [6.665, 4.953, 6.164], [6.081, 1.94, 12.383], [1.139, 9.95, 5.578], [5.214, 10.188, 11.317], [3.981, 5.478, 9.312], [8.544, 0.18, 8.889], [5.803, 9.532, 7.097], [6.145, 2.661, 7.635], [0.892, 7.412, 6.317], [7.179, 6.339, 8.324], [8.619, 1.199, 12.159], [1.418, 3.834, 9.098], [9.871, 0.299, 11.623], [2.012, 0.276, 8.553], [4.918, 3.121, 5.32], [3.222, 5.028, 10.652], [10.025, 1.533, 5.476], [1.941, 0.975, 9.985], [8.822, 8.109, 12.147], [5.138, 4.426, 9.038], [3.613, 2.255, 5.831], [4.743, 6.864, 9.47], [7.442, 9.025, 12.084], [1.686, 9.136, 21.914], [8.692, 7.464, 23.044], [-0.047, 5.028, 21.436], [2.578, 0.226, 14.426], [8.743, 2.097, 20.822], [7.484, 0.078, 15.055], [8.701, 4.038, 21.941], [3.83, 1.56, 15.356], [5.332, 7.361, 19.187], [6.942, 6.219, 23.172], [2.118, 5.545, 14.515], [6.936, 0.676, 20.701], [5.19, 1.072, 22.618], [1.776, 9.57, 18.416], [1.573, 6.77, 17.437], [6.846, 5.472, 19.432], [8.542, 6.63, 17.567], [5.229, 0.961, 18.98], [3.433, -0.263, 22.451], [6.934, -0.264, 22.462], [5.189, 7.473, 23.037], [6.969, 8.411, 19.804], [3.544, 3.165, 20.129], [7.24, 0.919, 16.805], [2.983, 8.452, 15.232], [3.444, 8.659, 23.754], [5.706, 8.835, 17.712], [8.692, 1.068, 22.634], [-0.136, -0.124, 18.698], [1.23, 7.012, 15.523], [3.281, 0.493, 18.44], [3.452, 5.031, 21.434], [3.269, 5.582, 19.46], [1.691, 1.072, 22.616], [0.015, 8.426, 19.718], [1.681, 6.565, 21.237], [7.071, 3.143, 16.189], [3.347, 0.721, 20.65], [0.976, 8.928, 14.336], [5.471, 0.009, 14.67], [1.682, 2.188, 20.908], [5.203, 4.045, 21.931], [-0.193, 5.756, 19.443], [-0.069, -0.266, 22.461], [5.183, 6.564, 21.232], [3.442, 6.217, 23.175], [9.942, 8.194, 15.787], [-0.062, 8.654, 23.762], [3.914, -0.074, 16.687], [7.033, -0.117, 18.659], [6.932, 8.657, 23.763], [0.731, 3.498, 17.522], [1.702, 4.042, 21.933], [-0.057, 6.213, 23.181], [6.986, 3.206, 20.146], [6.957, 5.029, 21.434], [-0.056, 3.148, 20.443], [2.776, 3.192, 14.69], [8.735, 9.302, 18.172], [5.191, 9.137, 21.902], [5.013, 8.873, 15.807], [3.372, 2.311, 17.303], [9.886, 4.989, 17.632], [8.766, 7.527, 19.323], [5.215, 2.003, 20.782], [1.688, 7.468, 23.043], [8.686, 1.168, 19.045], [1.534, 1.674, 18.884], [0.03, 0.62, 20.667], [8.695, 6.561, 21.236], [8.686, 9.132, 21.917], [1.832, 7.574, 19.27], [2.248, 9.475, 14.648], [5.874, 3.671, 18.05], [5.031, 6.85, 15.326], [-0.29, 9.213, 14.911], [-0.355, 5.69, 15.757], [7.003, 4.12, 18.852], [5.389, 2.775, 15.444], [7.132, 8.606, 15.424], [3.673, 8.316, 19.538], [7.473, 4.95, 15.538], [8.273, 6.797, 15.424], [0.202, 1.143, 17.082], [8.201, 3.881, 18.053], [4.598, 6.011, 16.238], [3.733, 4.89, 16.081], [9.413, -0.274, 14.638], [0.811, 2.161, 17.723], [4.895, 6.101, 17.582], [3.904, 4.139, 18.099], [2.819, 4.486, 14.969], [7.771, 2.129, 14.409]]}, "run_times": ["melt and quench of 2 cells with the learned potential PET-MAD, 64 runs (165 atoms): 2,003 to 8,393 s each on 4 vCPUs (AMD EPYC, Intel Xeon).", "r²SCAN relaxation, 128 runs (165 atoms): 113 to 844 s each on 16 vCPUs (AMD EPYC, Intel Xeon).", "HSE06 single point, 4 runs (165 atoms): 447 to 680 s each on 16 vCPUs (AMD EPYC, Intel Xeon)."]}